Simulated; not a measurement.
{"formula": "V2GeC", "space_group": "P6_3/mmc", "property": "the elastic constants, and the bulk, shear and Young's moduli", "method": {"name": "small strains, starting from the crystal as relaxed in PBE+D3", "program": "our DFT code", "run_in": "PBE+D3", "as_run": ["Our DFT code strained the relaxed crystal, in PBE+D3."], "in_general": "The cell is strained slightly along each independent direction, its atoms are relaxed, and the elastic constants are read from the stresses, in the ground state's own method and magnetic order. The moduli are Hill's means for a dense polycrystal at 0 K. They say how a perfect crystal gives at first, and nothing of when it yields or breaks. Our DFT code, VASP or ABINIT gives the forces and stresses, and our own scripts fit the constants to them. Outside our DFT code they also relax the atoms, and they correct VASP's stress for its cutoff."}, "notes": ["Our DFT code strained the relaxed crystal, in PBE+D3."], "structure": {"cell": {"a": 2.966, "c": 12.077}, "sites": [["V", "4f", "1/3", "2/3", 0.5889], ["Ge", "2c", "1/3", "2/3", 0.25], ["C", "2a", 0, 0, 0]], "relaxed_in": "PBE+D3", "starting_structure": "a calculated one from the Materials Project"}, "values": {"bulk_modulus_in_GPa": 200, "shear_modulus_in_GPa": 113, "Young's_modulus_in_GPa": 284}, "notes_on_the_results": {"notes": ["Elastic constants in GPa (atoms relaxed under strains of about 2%, x along a and y in the plane of a and b): C₁₁ = 312, C₁₂ = 132, C₁₃ = 150, C₃₃ = 312, C₄₄ = 168.", "A polycrystal, by Hill's mean: bulk modulus 200 GPa, shear modulus 113 GPa, Young's modulus 284 GPa, Poisson's ratio 0.26."]}, "run_times": {"this_calculation": ["Our DFT code, PBE+D3 relaxation in a fixed cell for the elastic constants, 4 runs (8 atoms, 3,174 k-points): from 8 s (3 steps) to 55 s (5 steps) on 16 vCPUs (AMD EPYC), summing to 2.1 min."]}}